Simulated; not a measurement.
{"formula": "Mn3O5", "space_group": "P-1", "property": "band gap", "method": {"name": "HSE06, without phonons or spin–orbit coupling", "program": "dft", "known_error": "In our tests on 44 magnetic insulators of 3d metals, HSE06 missed the measured gap, mostly an edge of absorption, by 0.7 eV on average, and was usually too wide."}, "notes": ["Those differ slightly, which adds to the error of any difference between the runs, and can by itself fail a check.", "The least direct gap is taken within one spin.", "HSE06 can hold up moments and open a false gap in a compound that is really a metal, as many with one d electron or a mixed valence are.", "Coordinates of k are in the reciprocal axes of the conventional cell.", "The remaining notes are on the crystal's structure and ground state.", "r²SCAN+U can choose the wrong magnetic order, or give one to a crystal that really has none."], "caution": "The crystal's structure or ground state is in some doubt; see the notes after the results.", "values": {"band_gap_eV": 0.07, "gap_type": "indirect", "valence_top_at": "Γ", "conduction_bottom_at": "zone-boundary point k = (0.5, 0, −0.5)", "least_direct_gap_eV": 0.22, "least_direct_gap_at": "Γ", "sizes_of_the_largest_moments_within_atomic_spheres_μB": {"Mn": 3.42}}, "structure": {"cell": {"a": 5.017, "b": 5.43, "c": 7.298, "alpha": 108.82, "beta": 93.46, "gamma": 115.32}, "sites": [["Mn", "1a", 0, 0, 0], ["Mn", "1b", 0, 0, 0.5], ["Mn", "2i", 0.3735, 0.7327, 0.2822], ["Mn", "2i", 0.3712, 0.7633, 0.7884], ["O", "2i", 0.02, 0.3679, 0.1571], ["O", "2i", 0.2123, 0.9976, 0.2348], ["O", "2i", 0.2684, 0.8572, 0.5686], ["O", "2i", 0.3406, 0.3927, 0.6554], ["O", "2i", 0.4059, 0.1643, 0.9551]], "relaxed_in": "r²SCAN+U (U = 1.7 eV on Mn)", "starting_structure": "a guess, made by putting other elements into another crystal's structure, and relaxing or resizing it with learned potentials"}, "ground_state": {"method": "r²SCAN+U", "program": "dft", "energy_above_hull_meV_per_atom": 38, "band_gap_eV": 0.0, "magnetic_order": "ferromagnetic", "kind_of_order_is_decided_in_this_method": false}, "notes_on_the_results": {"notes": ["Both edges belong to the majority spin.", "The remaining notes are on the crystal's structure and ground state.", "The magnetic order is undecided, since the lowest states are too close to rank with confidence.", "The crystal comes out as a metal with its U, which suits insulators: a U favours moments, and an order of charges or orbitals that would open a gap can be missed."]}, "run_times": {"this_property": ["HSE06 single point with band energies, 2 runs (16 atoms, 112 k-points, spin-polarised): 2.2 min (bands at 7 k-points) and 2.3 min (bands at 13 k-points) on 16 vCPUs (AMD EPYC).", "PBEsol+U single point, 6 runs (16 atoms, 18 k-points, spin-polarised): 8 to 12 s each on 4 vCPUs (AMD EPYC), summing to 58 s.", "PBEsol+U search for the lowest filling of the orbitals (16 atoms, 18 k-points, spin-polarised, light settings): 15 s on 4 vCPUs (AMD EPYC).", "HSE06 single point with band energies (16 atoms, 112 k-points, bands at 13 k-points, spin-polarised): 30 min on 16 vCPUs (AMD EPYC).", "Together these used 9.2 vCPU-hours."]}}